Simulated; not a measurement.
{"formula": "La2AgGa", "space_group": "P4/mmm", "property": "optical response and colour of a metal", "method": {"name": "r²SCAN", "program": "dft", "known_error": "In our tests on 21 metals, its reflectance near 633 nm missed the measured one by 4 percentage points in the median, but by 19 to 28 in copper, TiN and AuAl₂, and in an earlier test by 38 in VN."}, "notes": ["The spectrum is that of independent particles, without local fields or spin–orbit coupling. The free electrons' damping isn't calculated, but taken as 0.1 eV. The transitions between bands are smeared by 0.1 eV, and their lifetimes, which would smooth peaks and dips, are left out.", "A reflectance is a flat surface's at normal incidence, and the colour is that of its mirror reflection in daylight. They and ε are means over polarisations. The film is free-standing and has that mean ε, and the sunlight is AM1.5G. The sphere is far smaller than the wavelength, and a value for a range is a mean over photon energy. The dip is the lowest clear local minimum from 390 to 750 nm, and its place is only rough.", "r²SCAN puts the filled d bands of Ag too high, so any transitions from them begin too low, in a true metal by some tenths of an eV. These are the figures of the magnetic order that is given, and can change much with that order. The plasma energy and colour can be far off if the moments are false. r²SCAN misplaces the f levels of La, so the transitions from or to them are unreliable.", "The lowest plasmon is taken as the first energy at which ε₁ rises through zero with an ε₂ under 2, or under 5 if that zero is sharp. The strongest peak of energy loss can lie far higher. Over 8 eV ε₁ often grazes zero, so the plasmon can be many eV wide, and another zero could have counted. Its energy hasn't been tested against measurement."], "caution": "The crystal's structure or ground state is in some doubt; see the notes after the results.", "structure": {"cell": {"a": 3.738, "c": 7.796}, "sites": [["La", "2g", 0, 0, 0.2585], ["Ag", "1c", 0.5, 0.5, 0], ["Ga", "1d", 0.5, 0.5, 0.5]], "relaxed_in": "r²SCAN", "starting_structure": "a calculated one from the Alexandria database"}, "values": {"unscreened_plasma_energy_of_free_electrons_eV": 3.69, "least_unscreened_plasma_energy_over_polarisations_eV": 3.32, "polarisation_of_plasmon_and_onset": "across c", "lowest_plasmon_eV": 10.88, "interband_onset_eV": null, "reflectance_percent": {"450 nm": 55, "550 nm": 59, "633 nm": 63, "650 nm": 63}, "permittivity_at_633_nm": {"ε1": -7.5, "ε2": 21}, "dip_in_reflectance": {"wavelength_nm": 480, "reflectance_percent": 52}, "interband_ε2": {"0.5 eV": 37, "0.75 eV": 42, "1 eV": 40, "1.25 eV": 43, "1.5 eV": 27, "2 eV": 20, "3 eV": 9.4, "5 eV": 6.9}, "plasmonic_quality_−ε1/ε2_at_633_nm": 0.36, "colour_CIELAB": {"L*": 81, "a*": 2, "b*": 5, "C*": 5}, "sunlight_absorbed_by_an_opaque_piece_percent": 39, "daylight_through_a_10_nm_film_percent": 27, "width_of_hyperbolic_range_eV": 0.0, "absorption_of_a_small_sphere_in_water_um2_per_um3": {"400 to 700 nm": 20, "700 to 1350 nm": 4.5}, "mean_interband_ε2_from_800_to_2500_nm": 39}, "ground_state": {"method": "r²SCAN", "program": "dft", "energy_above_hull_meV_per_atom": 24, "magnetic_order": "ferromagnetic"}, "notes_on_the_results": {"notes": ["The free electrons' plasma energy is 3.69 eV (3.9 across c and 3.3 along c). The plasmon is given for light polarised across c, where the crystal conducts best. That polarisation's ε₁ first rises through zero at 0.58 eV, but with an ε₂ of 41 that is too damped to count as a plasmon. The lowest zero that is sharp, or has little loss, is the plasmon at 10.88 eV.", "Up to 8 eV, the mean ε₂ of the transitions between bands has local peaks of 43 at 1.1 eV and 7.4 at 5.1 eV. For light polarised across c, the ε₂ of the transitions between bands is already over 1 at 0.3 eV, the lowest energy that is looked at, so no onset is given. A clear window, in which it stays under 1 just above the plasmon, is looked for only where the plasmon lies under 5 eV.", "At 633 nm, depending on the polarisation, it reflects 64% across c and 61% along c, a contrast of 3 points.", "Between 0.5 and 5 eV, a small sphere of it in water absorbs with its most prominent peak at 4.52 eV, where its cross-section for each volume is 74 μm² per μm³ and ε is −0.76 + 4.2i for the polarisation that absorbs most. The sphere's plasmon needs ε₁ near −3.5 and a small ε₂.", "From 4.67 eV to 5.09 eV, ε₁ is negative for one polarisation and positive for another, and that is the widest of several such stretches. But to count as hyperbolic it has to be larger in size than ε₂ in both, and no such range is 0.05 eV wide. Within that stretch it comes nearest at 4.79 eV, where ε is −1.4 + 5.7i across c and 1.1 + 4.2i along c.", "The remaining notes are on the crystal's structure and ground state.", "DFT often gives a metal weak moments that the real one lacks, so this one's may not be real."]}, "run_times": {"this_property": ["r²SCAN single point with independent-particle optics (4 atoms, 1,960 k-points, 980-point k-mesh for the optics, 84 bands, k·p interpolation between the k-points, spin-polarised): 97 s on 4 vCPUs (AMD EPYC)."]}}